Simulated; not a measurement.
{"material": "amorphous SiO₂/largely crystalline HfO₂ with an oxide layer of 50% Ba and 50% Nd", "family": "dipole layers between amorphous silica and largely crystalline hafnia", "design": {"dopant": "Ba", "codopant": "Nd", "share": 50}, "added_cations_1e14_per_cm2": {"Ba": 3.63, "Nd": 3.63}, "method": "Learned potentials made this structure. NEP89 quenched the two films, and PET-MAD relaxed them, and then, with every mass set to 25 u, melted the middle of the stack at 5000 K, held it at 3200 K for 4.5 ps, cooled it to 1400 K in 9 ps and then to 100 K, and relaxed it. r²SCAN in our DFT code at 500 eV (PAW, Γ point, dipole correction) then relaxed it for up to 12 steps, towards 0.12 eV/Å. Atoms tagged 0 stayed where the potentials put them, and those tagged 2 moved as one body. The undoped stacks' and crystalline oxides' values were calculated beforehand in our DFT code, with the same PAW files. A threshold shift is the vacuum step of a blank, which is the same stack with a layer of HfO₂, less this stack's. The learned potential is poor for open 4f shells, so it melted La in place of Nd, and only the DFT relaxation tells the two apart. There Nd is trivalent, with its 4f electrons held in the core, so their levels are left out of the gap.", "check_against_measurements": "This method missed its check: for six elements, differences between mean shifts were 0.32 V off, where 0.25 was allowed and predicting no change gives 0.44. That supports a large change's direction, and not its size. The other quantities are unchecked. No measured shift was compared for Ba. No measured shift was compared for Nd.", "limits": "There is no silicon channel, gate metal or fixed charge, and the layer was put at the interface by hand. The potentials have no explicit long-range electrostatics. PET-MAD's energies favour large dipoles more than r²SCAN's do, so it probably exaggerates differences between layers. The slab's free faces can set its gap. The melt's height is fixed by an assumed volume for each oxide, which the added thickness mostly repeats.", "note": "This is one small glass. Its step scatters from glass to glass by 0.6 to 1.2 V, depending on the layer, so only the mean of many is a prediction. A state's shares are as our DFT code divides it among the atoms, and another division would give other shares.", "caution": "Some of these results are doubtful; see the notes after them.", "zero_of_the_shifts": "The blank only adds HfO₂ to HfO₂, which should shift nothing, yet its vacuum step lies 0.26 ± 0.05 V from that of the stack with no layer, for an unknown cause. So the zero of these shifts is unsure by about that much, and those from the blank were mostly more negative than the measured ones.", "threshold_shift_of_all_cells_V": {"mean": -1.04, "standard_error": 0.076, "cells": 128, "mean_from_the_stack_with_no_layer": -0.775}, "r2SCAN": {"vacuum_step_hafnia_less_silica_eV": -1.126, "slab_gap_eV": 3.48, "highest_filled_state_shares": {"O": 0.95, "Si": 0.02, "Hf": 0.0, "Ba": 0.03, "Nd": 0.0}, "lowest_empty_state_shares": {"O": 0.4, "Si": 0.0, "Hf": 0.6, "Ba": 0.0, "Nd": 0.0}, "threshold_shift_V": 0.579, "largest_force_left_eV_per_angstrom": 0.103, "dopants": {"Ba": {"effective_coordination_number": 6.01, "oxygen_bond_angstrom": 2.753, "share_of_its_oxygens_on_Si": 0.71, "share_of_its_oxygens_on_Hf": 0.29}, "Nd": {"effective_coordination_number": 4.8, "oxygen_bond_angstrom": 2.361, "share_of_its_oxygens_on_Si": 0.45, "share_of_its_oxygens_on_Hf": 0.55}}, "Si_O_Si_bridges": 42, "oxygens_on_one_Si": 12, "O_O_bonds": 0}, "structure_from_the_learned_potentials": {"cell_angstrom": [10.5, 10.5, 30.0], "elements": "O O Si Si O O O O O Si O O O Si Si Si O O Si O Si O O Si O Si O Si O O O O O O O Si Si O Si O Si Si Si O O O Si Si O Si O O O O Si O O Si O O O O O O Si O O O O O Si O Hf O O O O Hf Hf Hf O O O O O Hf O Hf O Hf O O O O Hf Hf O O Hf O O O Hf Hf Hf O O O O Hf O O Hf O O Hf Hf O O O O O O O O Hf O Hf O O O O Hf O O O Hf Hf O Hf O O Hf O O O Ba O Nd Nd O Ba O O Ba Ba O Nd O O O Nd", "tags": "010111000101001111101011001110110110000000100001010000011011101101010011221212221111212121112222121211121222112221121122122111121112122122211212111111111111111111", "positions_angstrom": [[4.548, 9.423, 6.435], [9.833, 3.375, 9.545], [1.286, 8.733, 9.044], [0.293, 2.119, 10.024], [3.322, 9.486, 12.728], [3.87, 0.022, 10.336], [8.358, 1.677, 8.605], [8.595, 7.397, 7.899], [8.01, 4.345, 7.71], [3.997, 6.308, 10.351], [7.079, 8.586, 5.946], [10.124, 0.88, 10.828], [4.397, 6.359, 8.822], [4.321, 5.8, 7.326], [4.493, 9.048, 13.92], [3.101, 9.32, 11.136], [8.086, 10.38, 12.204], [7.551, 6.605, 12.637], [8.67, 5.587, 11.793], [0.946, 1.65, 8.587], [9.347, 7.466, 9.392], [2.76, 8.645, 8.357], [5.954, 1.364, 9.848], [4.086, 4.382, 13.929], [8.089, 6.135, 5.719], [7.242, 4.876, 6.366], [5.41, 10.298, 14.348], [4.312, 1.492, 9.839], [5.442, 7.969, 13.075], [6.336, 0.711, 5.463], [3.446, 7.741, 10.857], [2.925, 5.082, 10.449], [6.229, 2.314, 7.503], [7.968, 4.154, 11.968], [3.194, 5.243, 14.923], [0.662, 1.818, 6.977], [0.393, 9.435, 6.37], [3.767, 2.085, 8.437], [6.037, 2.273, 5.905], [2.039, 2.406, 6.401], [8.977, 3.139, 8.174], [6.831, 1.205, 8.503], [8.681, 1.506, 16.048], [0.237, 0.528, 6.07], [6.647, 10.227, 7.882], [4.456, 2.57, 5.764], [3.451, 2.866, 7.02], [9.454, 9.955, 11.449], [1.895, 8.942, 5.928], [2.785, 3.666, 11.234], [9.952, 2.892, 6.892], [6.951, 3.549, 5.394], [3.434, 4.455, 7.302], [9.718, 8.455, 5.776], [8.378, 7.651, 6.311], [4.035, 2.634, 10.954], [1.445, 2.824, 10.948], [3.227, 8.516, 6.783], [9.918, 0.675, 15.437], [9.998, 5.725, 12.655], [10.248, 9.206, 12.67], [3.613, 6.975, 6.455], [2.939, 4.116, 12.764], [5.332, 6.024, 11.204], [6.135, 9.835, 6.385], [8.764, 6.251, 10.278], [0.512, 7.299, 9.221], [9.168, 8.906, 10.177], [0.296, 9.447, 7.983], [5.799, 5.492, 6.76], [5.939, 6.518, 12.621], [1.59, 9.417, 10.493], [1.368, 0.177, 23.077], [5.203, 8.932, 22.598], [1.04, 7.193, 20.973], [10.5, 0.181, 24.55], [9.135, 3.594, 19.998], [9.205, 1.927, 24.177], [1.367, 7.177, 23.076], [9.205, 8.926, 24.18], [5.442, 5.308, 13.634], [0.767, 8.79, 18.878], [4.071, 0.461, 20.149], [6.496, 3.79, 16.715], [5.248, 7.18, 24.556], [7.3, 7.178, 18.674], [8.06, 0.177, 24.605], [5.166, 5.239, 20.507], [2.48, 1.927, 22.793], [10.044, 5.338, 20.514], [4.016, 3.392, 20.156], [1.236, 2.201, 18.884], [0.0, 7.18, 24.55], [8.06, 3.678, 24.604], [3.952, 8.926, 24.181], [6.616, 7.178, 23.082], [8.741, 5.731, 17.94], [10.452, 5.433, 22.592], [2.05, 7.218, 19.206], [7.728, 1.928, 22.793], [9.75, 7.636, 15.537], [8.978, 7.018, 20.502], [7.682, 3.786, 18.223], [1.367, 3.678, 23.076], [5.043, 9.139, 20.465], [8.059, 7.176, 24.606], [5.248, 0.179, 24.554], [7.729, 5.428, 22.792], [0.808, 5.436, 18.931], [5.389, 1.945, 20.491], [7.73, 8.927, 22.794], [5.248, 3.679, 24.556], [3.952, 5.427, 24.182], [3.072, 4.019, 17.356], [3.482, 5.791, 19.525], [3.953, 1.926, 24.182], [7.588, 0.021, 18.842], [5.989, 7.211, 20.746], [10.453, 8.932, 22.593], [5.202, 5.432, 22.598], [6.442, 5.288, 19.032], [10.5, 3.679, 24.548], [2.807, 3.678, 24.604], [3.52, 8.52, 19.354], [0.162, 4.948, 15.726], [10.49, 1.96, 20.457], [6.399, 3.676, 21.058], [6.617, 0.176, 23.082], [6.513, 0.151, 20.931], [1.088, 3.746, 21.001], [8.649, 8.777, 18.777], [2.808, 0.177, 24.604], [10.458, 6.389, 16.903], [10.452, 1.932, 22.591], [2.481, 8.928, 22.79], [1.03, 0.187, 20.938], [9.204, 5.427, 24.178], [6.616, 3.678, 23.082], [5.201, 1.933, 22.598], [2.366, 3.938, 19.094], [1.913, 7.023, 17.193], [2.807, 7.177, 24.603], [10.037, 8.9, 20.389], [2.48, 5.428, 22.791], [6.405, 7.137, 16.982], [6.648, 1.962, 18.875], [1.626, 2.817, 15.608], [4.592, 2.928, 14.343], [4.227, 6.405, 16.587], [2.383, 0.103, 18.535], [3.743, 8.194, 15.053], [8.173, 4.75, 14.786], [3.353, 1.034, 16.816], [9.167, 0.424, 20.04], [6.695, 2.022, 12.438], [1.272, 7.067, 13.664], [6.145, 9.128, 18.82], [5.399, 1.64, 16.093], [7.712, 0.392, 16.857], [9.047, 2.697, 17.102], [7.723, 2.013, 14.834], [8.66, 9.398, 14.387]]}, "structure_after_r2SCAN": {"cell_angstrom": [10.5, 10.5, 30.0], "elements": "O O Si Si O O O O O Si O O O Si Si Si O O Si O Si O O Si O Si O Si O O O O O O O Si Si O Si O Si Si Si O O O Si Si O Si O O O O Si O O Si O O O O O O Si O O O O O Si O Hf O O O O Hf Hf Hf O O O O O Hf O Hf O Hf O O O O Hf Hf O O Hf O O O Hf Hf Hf O O O O Hf O O Hf O O Hf Hf O O O O O O O O Hf O Hf O O O O Hf O O O Hf Hf O Hf O O Hf O O O Ba O Nd Nd O Ba O O Ba Ba O Nd O O O Nd", "tags": "010111000101001111101011001110110110000000100001010000011011101101010011221212221111212121112222121211121222112221121122122111121112122122211212111111111111111111", "positions_angstrom": [[4.548, 9.423, 6.435], [9.833, 3.399, 9.534], [1.286, 8.733, 9.044], [0.296, 2.15, 10.011], [3.21, 9.584, 12.704], [3.836, 0.061, 10.328], [8.358, 1.677, 8.605], [8.595, 7.397, 7.899], [8.01, 4.345, 7.71], [3.938, 6.362, 10.335], [7.079, 8.586, 5.946], [10.112, 0.934, 10.819], [4.397, 6.359, 8.822], [4.321, 5.8, 7.326], [4.345, 9.155, 13.913], [3.038, 9.374, 11.122], [8.06, 10.472, 12.183], [7.457, 6.723, 12.596], [8.562, 5.674, 11.786], [0.946, 1.65, 8.587], [9.342, 7.494, 9.396], [2.76, 8.645, 8.357], [5.948, 1.371, 9.844], [4.024, 4.498, 13.923], [8.089, 6.135, 5.719], [7.242, 4.876, 6.366], [5.175, 10.439, 14.412], [4.308, 1.519, 9.842], [5.356, 8.136, 13.058], [6.336, 0.711, 5.463], [3.359, 7.789, 10.836], [2.879, 5.122, 10.395], [6.229, 2.314, 7.503], [7.83, 4.259, 11.96], [3.063, 5.296, 14.906], [0.662, 1.818, 6.977], [0.393, 9.435, 6.37], [3.767, 2.085, 8.437], [6.037, 2.273, 5.905], [2.039, 2.406, 6.401], [8.977, 3.139, 8.174], [6.831, 1.205, 8.503], [8.475, 1.782, 16.119], [0.237, 0.528, 6.07], [6.647, 10.227, 7.882], [4.456, 2.57, 5.764], [3.451, 2.866, 7.02], [9.43, 10.027, 11.441], [1.895, 8.942, 5.928], [2.782, 3.72, 11.205], [9.952, 2.892, 6.892], [6.951, 3.549, 5.394], [3.434, 4.455, 7.302], [9.718, 8.455, 5.776], [8.378, 7.651, 6.311], [4.041, 2.69, 10.934], [1.46, 2.852, 10.915], [3.227, 8.516, 6.783], [9.787, 0.965, 15.641], [9.886, 5.799, 12.654], [10.253, 9.37, 12.695], [3.613, 6.975, 6.455], [2.929, 4.21, 12.718], [5.252, 6.129, 11.22], [6.135, 9.835, 6.385], [8.71, 6.299, 10.264], [0.512, 7.299, 9.221], [9.183, 8.938, 10.192], [0.296, 9.447, 7.983], [5.799, 5.492, 6.76], [5.847, 6.673, 12.625], [1.541, 9.476, 10.465], [0.936, 0.565, 23.06], [4.771, 9.319, 22.581], [0.644, 7.594, 20.941], [10.067, 0.568, 24.533], [8.766, 3.96, 19.969], [8.773, 2.314, 24.16], [0.935, 7.565, 23.059], [8.773, 9.313, 24.163], [5.332, 5.492, 13.658], [0.446, 9.223, 18.85], [3.702, 0.836, 20.18], [6.186, 4.012, 16.642], [4.816, 7.568, 24.539], [6.946, 7.528, 18.622], [7.628, 0.564, 24.588], [4.808, 5.623, 20.488], [2.048, 2.315, 22.776], [9.656, 5.716, 20.491], [3.661, 3.778, 20.13], [0.916, 2.566, 18.888], [-0.432, 7.568, 24.533], [7.627, 4.065, 24.587], [3.52, 9.313, 24.164], [6.184, 7.565, 23.065], [8.386, 6.064, 17.847], [10.02, 5.82, 22.576], [1.691, 7.627, 19.169], [7.296, 2.315, 22.777], [9.566, 7.92, 15.491], [8.594, 7.376, 20.453], [7.314, 4.129, 18.171], [0.935, 4.065, 23.059], [4.683, 9.504, 20.444], [7.627, 7.564, 24.59], [4.816, 0.567, 24.538], [7.296, 5.816, 22.776], [0.433, 5.837, 18.913], [5.021, 2.33, 20.465], [7.298, 9.314, 22.777], [4.816, 4.067, 24.539], [3.52, 5.814, 24.165], [2.699, 4.496, 17.412], [3.091, 6.195, 19.594], [3.52, 2.314, 24.166], [7.231, 0.379, 18.886], [5.614, 7.579, 20.758], [10.021, 9.319, 22.576], [4.77, 5.82, 22.582], [6.081, 5.635, 19.001], [10.067, 4.066, 24.531], [2.375, 4.066, 24.587], [3.156, 8.925, 19.336], [-0.043, 5.229, 15.71], [10.116, 2.342, 20.434], [6.02, 4.049, 21.048], [6.185, 0.564, 23.066], [6.135, 0.53, 20.915], [0.694, 4.139, 20.986], [8.305, 9.15, 18.769], [2.376, 0.564, 24.588], [10.177, 6.655, 16.878], [10.02, 2.32, 22.574], [2.049, 9.315, 22.773], [0.662, 0.579, 20.923], [8.772, 5.815, 24.161], [6.184, 4.065, 23.065], [4.769, 2.32, 22.581], [1.992, 4.338, 19.139], [1.628, 7.351, 17.173], [2.374, 7.564, 24.586], [9.688, 9.272, 20.351], [2.048, 5.815, 22.775], [5.975, 7.45, 17.001], [6.292, 2.316, 18.857], [1.458, 3.075, 15.688], [4.57, 3.049, 14.296], [3.856, 6.581, 16.594], [2.063, 0.509, 18.621], [3.544, 8.249, 14.967], [7.99, 4.891, 14.745], [3.17, 1.382, 16.907], [8.803, 0.799, 20.058], [6.607, 2.108, 12.427], [1.136, 7.176, 13.682], [5.804, 9.477, 18.819], [5.216, 1.756, 16.04], [7.439, 0.728, 16.903], [8.753, 3.037, 17.12], [7.61, 2.177, 14.802], [8.746, 9.745, 14.394]]}, "notes_on_the_results": {"known_limit": "Where our DFT code holds a lanthanide's 4f shell in the core, it uses pslibrary's PAW files with an added f projector. That projector was set by agreement with VASP, so a repeat in VASP isn't wholly independent. "}, "run_times": ["melt and quench of 2 cells with the learned potential PET-MAD, 64 runs (162 atoms): 2,136 to 4,537 s each on 4 vCPUs (AMD EPYC, Intel Xeon).", "r²SCAN relaxation in our DFT code, 128 runs (162 atoms): 134 to 1,223 s each on 16 vCPUs (AMD EPYC, Intel Xeon).", "HSE06 single point in our DFT code, 4 runs (162 atoms): 414 to 756 s each on 16 vCPUs (AMD EPYC, Intel Xeon)."]}